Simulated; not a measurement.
{"step": "RuH(PF2)(PF3)2* → Ru(PF2)(PF3)2* + H*", "face": "Ru(0001)", "about": "Part of a network of reactions for the thermal atomic layer deposition of Ru on itself. The slab was cut from the crystal at rev-vdW-DF2's lattice (a = 2.711, c = 4.276 Å), and is 6.4 Å thick, with its lowest 50% of atoms held. In rev-vdW-DF2's tests of this slab with Cl, CO and an adatom, a finer k-mesh than the energies' moved an energy of adsorption by up to 0.01 eV (0.5%), a wider cell (where the site was the same) by 0.01 eV (0.6%), and more held layers by 0.07 eV (3.3%), where the percentages are of those energies' mean size.", "method": "Plane-wave PAW DFT in our DFT code. rev-vdW-DF2 made the structures and vibrations, from starts that learned potentials proposed, and r²SCAN+rVV10, optB88-vdW and RPBE are single points on those structures. optB88-vdW is close kin to rev-vdW-DF2, so their agreement shows little, and RPBE has no dispersion, so it binds large fragments too weakly. A star marks what is adsorbed. Each fragment is alone in its cell on a clean face, where a film that grows is crowded and rough. Energies are electronic, with no zero-point energy unless they say so. The slab is Ru100, with its lowest 50 atoms held, in a cell of 1.59 nm² by 25 Å, with a dipole correction. Its k-mesh is 2×2 shifted for structures and 3×3 shifted for energies, which are extrapolated from a Gaussian smearing of 0.2 eV. Each energy had a search for lower electronic states. rev-vdW-DF2's also tested for a magnet, and the other methods have spin only where it found one. Wavenumbers are with the slab held still, so by the reduced mass the stretch of a bond to one of its atoms is too low, by up to about half where that atom is much the lighter. Reactants and products are each at their lowest found, and apart, from runs that aren't among those timed here. Atoms count as bonded within 1.22 times the sum of their covalent radii plus 0.1 Å, and hollows of different stacking aren't told apart.", "search": "The learned potential PET-MAD began 18 scans and 40 guesses with the bonds half made, and refined the lowest, which it also tried at 24 other places. Another learned potential climbed from 32 copies of the lowest tops. DFT tried 4 of the lowest paths, and a lower one may exist. Moves between sites and conformers are taken to be faster than the step. One calculator jumped between all these structures, which is the likely cause of any warning on its trajectory's energy.", "known_errors": ["Against 15 barriers of small molecules on Ru, Rh, Ir and NiAl, derived from measurements (three are those of functionals that match molecular beams, one of them RPBE), the mean absolute error was 0.41 eV (46% of the mean size) in rev-vdW-DF2, 0.50 (55%) in r²SCAN+rVV10, 0.35 (39%) in optB88-vdW and 0.16 (18%) in RPBE. On average rev-vdW-DF2 put the 7 from the gas 0.56 eV (77%) too low, the 5 splittings on the surface 0.29 eV (31%) too low and the 3 recombinations 0.28 eV (22%) too high. In rev-vdW-DF2, 29 differences between them of over 0.2 eV (0.87 on average) were 58% off, and 86% had the right sign. So rev-vdW-DF2 missed our pass mark (0.2 eV and 25%, with differences under 50% off and 85% right in sign). RPBE met it. Trends between faces are barely tested. No measured case had a halogen, a precursor or a large ligand, or was on Mo or a silicide.", "In all 26 whole reactions that were checked against tabulated enthalpies (of metal halides, carbonyls and RuO₄), all four methods put the way from the gaseous precursor to the film too far uphill, by a mean 1.6 to 1.9 eV a molecule (47% to 57% of the mean size). Their spread doesn't show this error, and how it's shared among the steps is unknown.", "A random 162 steps were searched again on PET-MAD alone, about three times as hard and from another seed. In rev-vdW-DF2 its top was over 0.1 eV lower (about 14% of a typical barrier) in 24, and that much higher in 11. Only 10 of the lower ones were converged saddles that lead to the products, and those were at most 0.5 eV lower.", "As a test of the program alone, VASP made r²SCAN+rVV10 single points on the same structures for 1099 steps of smaller fragments without spin. Its barriers differed from our DFT code's by a mean 0.004 eV (0.6% of their mean size), and by at most 0.03."], "outcome": "The top is a saddle that was converged on DFT's forces, with a negative curvature along its mode. DFT relaxations from its two sides gave the structures before and after it. Those could stop at 0.05 eV/Å, so either may be a shelf and no true minimum.", "top_above_the_reactants_eV": {"rev-vdW-DF2": 0.24, "r²SCAN+rVV10": 0.28, "optB88-vdW": 0.26, "RPBE": 0.27, "range": "0.04 eV, 15% of their mean size (0.04 eV without RPBE)"}, "reaction_energy_eV": {"rev-vdW-DF2": 0.04, "r²SCAN+rVV10": 0.05, "optB88-vdW": 0.07, "RPBE": 0.06, "range": "0.03 eV, of values near zero (0.03 eV without RPBE)", "signs": "agree"}, "rates": {"about": "By transition-state theory, at kT/h over the highest in free energy of the top and the two sides, with no tunnelling, diffusion or count of equivalent paths. Where two fragments meet, a constant is per site, and is to be multiplied by both coverages. The adsorbate's atoms vibrate harmonically on a rigid slab, with imaginary modes and those under 50 cm⁻¹ raised to that, which understates the entropy of what is loosely bound.", "°C": [200, 300, 400], "forward": {"rev-vdW-DF2_zero_point_change_to_the_top_eV": -0.05, "rev-vdW-DF2_prefactor_over_the_top_at_300_°C_per_s": "1.4e+13", "log10_rate_constant_per_s": {"rev-vdW-DF2": [11.0, 11.5, 11.8], "r²SCAN+rVV10": [10.6, 11.1, 11.5], "optB88-vdW": [10.9, 11.3, 11.6], "RPBE": [10.8, 11.2, 11.6], "range": [0.4, 0.4, 0.3], "range_without_RPBE": [0.4, 0.4, 0.3]}}, "backward": {"rev-vdW-DF2_zero_point_change_to_the_top_eV": -0.03, "rev-vdW-DF2_prefactor_over_the_top_at_300_°C_per_s": "8.5e+12", "log10_rate_constant_per_s": {"rev-vdW-DF2": [11.0, 11.4, 11.6], "r²SCAN+rVV10": [10.6, 11.1, 11.4], "optB88-vdW": [11.1, 11.5, 11.7], "RPBE": [10.9, 11.3, 11.6], "range": [0.5, 0.4, 0.3], "range_without_RPBE": [0.5, 0.4, 0.3]}}}, "in_rev-vdW-DF2": {"apart": {"RuH(PF2)(PF3)2*": "Ru to 3 Ru; P to 3 Ru; H to 1 Ru", "Ru(PF2)(PF3)2*": "Ru to 3 Ru; P to 3 Ru", "H*": "H to 3 Ru"}, "along_the_path": {"before": {"eV_against_the_top_on_the_structures_mesh": -0.16, "parting_Ru1–H13_Å": 1.96, "bonded": "Ru to 3 Ru; P to 3 Ru; H to 1 Ru"}, "top": {"eV_against_the_top_on_the_structures_mesh": 0.0, "parting_Ru1–H13_Å": 2.98, "bonded": "Ru to 3 Ru; P to 3 Ru; H to 2 Ru"}, "after": {"eV_against_the_top_on_the_structures_mesh": -0.18, "parting_Ru1–H13_Å": 3.85, "bonded": "Ru to 3 Ru; P to 3 Ru; H to 3 Ru"}}, "at_the_top": {"bonds_to_the_slab_Å": {"Ru1–Ru(s)": [2.57, 2.58, 2.92], "P11–Ru(s)": [2.33, 2.8, 2.86], "H13–Ru(s)": [1.8, 1.83]}, "own_bonds_Å": {"Ru1–P3": 2.21, "F2–P3": 1.58, "P3–F4": 1.59, "P3–F5": 1.58, "Ru1–P7": 2.21, "F6–P7": 1.58, "P7–F8": 1.57, "P7–F9": 1.58, "Ru1–P11": 2.27, "F10–P11": 1.62, "P11–F12": 1.62}, "bader_charge_e": -0.46, "bader_charges_e": {"Ru1": -0.05, "F2": -0.8, "P3": 2.35, "F4": -0.81, "F5": -0.79, "F6": -0.79, "P7": 2.39, "F8": -0.78, "F9": -0.8, "F10": -0.8, "P11": 1.44, "F12": -0.8}, "work_function_eV": {"clean": 5.29, "with_it": 5.71}, "d_band_centre_of_the_bonded_atoms_when_clean_eV": -1.46, "largest_move_of_a_slab_atom_Å": 0.1, "wavenumbers_cm-1": "393i 22 26 27 30 39 48 62 67 72 121 156 164 175 179 183 191 202 256 280 287 341 349 352 362 377 385 483 493 706 722 781 800 810 817 830 857 978 1218", "structure_Å": "Ru1 0.00 0.00 2.11; F2 1.48 2.39 3.85; P3 1.50 0.84 3.50; F4 3.04 0.74 3.14; F5 1.61 0.29 4.97; F6 -2.33 1.25 4.01; P7 -1.62 -0.10 3.61; F8 -1.33 -0.64 5.06; F9 -2.92 -0.95 3.33; F10 -0.56 -3.01 3.11; P11 0.46 -2.22 2.12; F12 1.77 -2.57 3.01; H13 -1.44 2.46 1.24; Ru(s) -0.99 -1.03 -0.03; Ru(s) 0.49 1.41 0.00; Ru(s) 1.81 -0.96 0.03; Ru(s) 0.47 -3.32 0.07; Ru(s) -2.23 1.34 0.07; Ru(s) -0.90 3.73 0.03"}}, "notes": ["Whatever has over nine atoms other than H is in a wider cell than the rest. Each energy is taken against its own cell's clean slab."], "run_times": ["a search for a fragment's poses with the learned potential PET-MAD (113 atoms): 1,298 s on 16 vCPUs (Intel Xeon).", "a search for a step's saddles with the learned potential PET-MAD (113 atoms): 977 s on 16 vCPUs (AMD EPYC).", "rev-vdW-DF2 search for a saddle and its ends in our DFT code, with the learned potential PET-MAD choosing the steps, 2 runs (113 atoms): 679 to 4,302 s each on 16 vCPUs (AMD EPYC).", "rev-vdW-DF2 relaxation of a slab in our DFT code (100 atoms): 82 s on 16 vCPUs (AMD EPYC).", "rev-vdW-DF2 single point on a slab in our DFT code, with a search for lower electronic states, 3 runs (100 to 113 atoms): 47 to 925 s each on 16 vCPUs (AMD EPYC).", "r²SCAN+rVV10 single point on a slab in our DFT code, with a search for lower electronic states, 2 runs (100 to 113 atoms): 266 to 606 s each on 16 vCPUs (AMD EPYC, Intel Xeon).", "optB88-vdW single point on a slab in our DFT code, with a search for lower electronic states, 2 runs (100 to 113 atoms): 78 to 174 s each on 16 vCPUs (AMD EPYC, Intel Xeon).", "RPBE single point on a slab in our DFT code, with a search for lower electronic states, 2 runs (100 to 113 atoms): 54 to 157 s each on 16 vCPUs (AMD EPYC).", "searches for saddles and their ends with a learned potential, and not DFT (113 atoms): 23 s on one shared H100.", "rev-vdW-DF2 force constants of an adsorbate by finite differences in our DFT code, 3 runs (113 atoms): 879 to 1,299 s each on 16 vCPUs (AMD EPYC, Intel Xeon)."]}